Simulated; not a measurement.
{"formula": "FrEuMnSe3", "space_group": "Cmcm", "property": "Mössbauer parameters", "of": {"nucleus": "151Eu"}, "method": {"name": "r²SCAN+rVV10", "program": "dft", "known_error": "In our tests its isomer shifts missed 26 measured ones by 1.3 mm/s on average, of a range of 14."}, "notes": ["The parameters are for atoms at rest. Velocities are for the γ ray of 21.54 keV. The coupling is eQVzz, for the ground level's tabulated quadrupole moment Q of +903 mb (Stone, IAEA, INDC(NDS)-0833, 2021).", "The isomer shift is against EuF₃, from the density at the nucleus by a straight line that is fitted to the measured shifts of 26 sites. It spreads the shifts of Eu(II) about half as widely again as they are measured. For Eu(III) it has held only in oxides and a fluoride. Beside Cl and Br, r²SCAN left that ion partly divalent, and its shift 4 mm/s too low. We haven't compared this nucleus's calculated couplings with measured ones.", "Spin–orbit coupling is left out, which can move the gradients at and beside Eu. In our tests it moved some heavy elements' by next to nothing, and Bi's in Bi₂Se₃ by over half.", "The gradients are those of the magnetic state, whose order, uneven filling of the orbitals or slight distortion can give a site a gradient or an asymmetry that the structure's symmetry forbids.", "In a metal, Eu that is really trivalent or of intermediate valence can come out too nearly divalent, with a shift that is several mm/s too low.", "The remaining notes are on the crystal's structure and ground state.", "Nearly all the compounds of Fr from which the hull is built are copies of like elements' compounds, so a missing competing phase is likelier than usual.", "r²SCAN puts Eu's filled 4f levels too high, which narrows the gap of a compound of divalent Eu or closes it, and its volume can be 5% too small.", "Without a U, r²SCAN+rVV10 can turn an insulating sulfide or selenide with moments into a metal, as r²SCAN did GaV₄S₈ in our tests, though most such metals had no gap in HSE06 either.", "r²SCAN+rVV10 can give a metal moments that are too large, or that the real one lacks, and can choose the wrong order."], "caution": "The crystal's structure or ground state is in some doubt; see the notes after the results.", "structure": {"cell": {"a": 4.279, "b": 15.911, "c": 11.41}, "sites": [["Fr", "4c", 0, 0.2637, 0.25], ["Eu", "4a", 0, 0, 0], ["Mn", "4c", 0, 0.5437, 0.25], ["Se", "4c", 0, 0.954, 0.25], ["Se", "8f", 0, 0.38, 0.5629]], "relaxed_in": "r²SCAN+rVV10", "starting_structure": "a guess, made by putting other elements into another crystal's structure, with its cell estimated from like compounds, by learned potentials and a fit to DFT's volumes"}, "values": {"sites": {"Eu": {"isomer_shift_mm_per_s": -5.0, "quadrupole_coupling_mm_per_s": 5.99, "Vzz_1e21_V_per_m2": 4.76, "asymmetry": 0.06, "Vzz_axis": "at 43° to its shortest bond (to Se)"}}}, "ground_state": {"method": "r²SCAN+rVV10", "program": "dft", "energy_above_hull_meV_per_atom": 27, "magnetic_order": "ferromagnetic", "kind_of_order_is_decided_in_this_method": false}, "notes_on_the_results": {"notes": ["No hyperfine field is given, since in our tests at Eu and Gd its contact part was 3 to 8 times the whole measured field.", "The remaining notes are on the crystal's structure and ground state.", "The magnetic order is undecided, since the lowest states are too close to rank with confidence."]}, "run_times": {"this_property": ["r²SCAN+rVV10 single point with electric field gradients, 2 runs (12 atoms, spin-polarised): 2.5 min (288 k-points) and 2.7 min (480 k-points) on 16 vCPUs (Intel Xeon)."]}}